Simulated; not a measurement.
{"material": "amorphous Ge₂Y₂O₇ on Si", "family": "amorphous insulators on silicon, germanium and other cubic channels", "design": {"channel": "Si", "host": "Ge", "guest": "Y", "share": 0.5, "nitrogen": 0}, "what": "one periodic stack of amorphous Ge₂Y₂O₇ and Si(001), with two interfaces", "formula": "Y22Ge22O93Si88", "method": "A stack is periodic, with two abrupt interfaces on Si(001), and has no native oxide, interlayer, hydrogen or fixed charge. The insulator has just enough extra anions to take the electrons of the faces' cut bonds. The insulator was melted and quenched between the faces by the learned potential PET-MAD, with every mass set to 25 u, under restraints that keep the channel whole, its back bonds free of anions, the anions apart and the film unpolarised. Then r²SCAN relaxed it for up to about eight steps at one k-point, with the channel's inner planes held, and lined up the two sides by the potentials at their atoms. The insulator's edges are medians over 6 cells of the glass alone, which PET-MAD quenched and r²SCAN relaxed. They are from PBE0 with 1/ε∞ of exact exchange, in one snapshot of PET-MAD's zero-point and 300 K vibrations. The channel's edges are HSE06's at r²SCAN's lattice, with the valence edge raised as spin–orbit coupling raises r²SCAN's. The code is our DFT code, but for the channel's lattice and spin–orbit shift and the glass's ε∞, which are VASP's.", "check_against_measurements": {"summary": "This method failed its check, against internal photoemission from one group on 12 channels and photoemission from seven groups on silicon. Between channels, a change in the insulator's conduction edge over the channel's valence edge was 0.68 eV off (root mean square), where 0.5 was allowed and predicting no change gives 0.70. A change of insulator was 0.69 eV off for electrons, against 0.64, and 0.87 for holes, against 0.92. Without silica, both were about twice as far off as predicting no change. Against internal photoemission, the conduction edges of insulators other than silica lay 0.5 eV too low on silicon, on average, and 0.5 eV too high on germanium. Barriers for holes were 0.7 eV too high on average, and Al₂O₃'s and HfO₂'s on silicon 0.9 to 2.3 eV too high. Nine of the alloy channels weren't compared, SiGe among them. The channel's gap, which the barrier for electrons subtracts, is unchecked, as are the density, the permittivity and the bonds.", "properties": {}}, "caveats": ["The potential feels no long-range field, and it sets where the ions near the interface end up, and so the interface's dipole. Melting eight pairs again in r²SCAN moved their mean barriers by up to 0.7 eV, and the standard errors leave that out.", "A stack has a gap if r²SCAN gives it over 0.3 eV at its one k-point. The others are averaged in, and the mean is unsound if they are the majority.", "By our own rule, a cell is partly crystallised if its cations' strongest Bragg peak is over half a perfect crystal's. Glassy ones have 0.15 to 0.4 of it, and some lie between.", "The hybrid's gaps of these glasses can miss those of real films by about 2 eV either way. Silica's is 9.9 eV against a measured 8.9 (Afanas'ev and Stesmans, 2000)."], "against_photoemission": "This very pair wasn't compared. In the check's Y₂O₃ on Si, the insulator's conduction edge over the channel's valence edge is 0.13 eV below the median of 2 series of measurements (whose values span 0.4 eV), and the barrier for holes is 0.14 eV below the median of 2 series of measurements (whose values span 0.8 eV). This design may miss by another amount.", "this_stack": {"electron_barrier_ev": null, "hole_barrier_ev": null, "r2scan_gap_at_one_k_point_ev": 0.079}, "mean_of_all_stacks": {"electron_barrier_ev": null, "hole_barrier_ev": null, "percent_with_a_gap": 40.0}, "partly_crystallised": false, "strongest_bragg_peak_of_the_cations": 0.191, "mean_atom_of_the_channel_faces": {"bonds_to_insulator_anions": 2.188, "bonds_to_insulator_cations": 0.0, "bonds_along_the_face": 0.0, "share_with_under_four_bonds": 0.0}, "largest_force_left_ev_angstrom": 0.103, "quench_ps": 14.1, "structure_from_learned_potential": {"lattice_angstrom": [[10.88, 0.0, 0.0], [0.0, 10.88, 0.0], [0.0, 0.0, 31.885]], "sites_fractional": [["Si", 0.0142, 0.9538, 0.4204], ["Si", 0.2703, 0.2816, 0.436], ["Si", 0.0187, 0.5371, 0.4338], ["Si", 0.2526, 0.7149, 0.4231], ["Si", 0.5366, 0.0454, 0.4324], ["Si", 0.7843, 0.1643, 0.4545], ["Si", 0.5147, 0.4449, 0.4552], ["Si", 0.7716, 0.7813, 0.4207], ["Si", 0.127, 0.3851, 0.3906], ["Si", 0.3763, 0.1354, 0.3907], ["Si", 0.147, 0.8522, 0.3771], ["Si", 0.3997, 0.6035, 0.379], ["Si", 0.5646, 0.433, 0.3832], ["Si", 0.8911, 0.1192, 0.3893], ["Si", 0.6282, 0.8967, 0.3829], ["Si", 0.8745, 0.6246, 0.385], ["Si", 0.0053, 0.2539, 0.3454], ["Si", 0.2582, 0.0057, 0.3427], ["Si", 0.9983, 0.745, 0.3394], ["Si", 0.2482, 0.4989, 0.3408], ["Si", 0.4951, 0.2571, 0.3442], ["Si", 0.7598, 0.0101, 0.3411], ["Si", 0.5058, 0.7571, 0.3414], ["Si", 0.7436, 0.5007, 0.3441], ["Si", 0.125, 0.125, 0.2986], ["Si", 0.375, 0.375, 0.2986], ["Si", 0.125, 0.625, 0.2986], ["Si", 0.375, 0.875, 0.2986], ["Si", 0.625, 0.125, 0.2986], ["Si", 0.875, 0.375, 0.2986], ["Si", 0.625, 0.625, 0.2986], ["Si", 0.875, 0.875, 0.2986], ["Si", 0.0, 0.0, 0.2559], ["Si", 0.25, 0.25, 0.2559], ["Si", 0.0, 0.5, 0.2559], ["Si", 0.25, 0.75, 0.2559], ["Si", 0.5, 0.0, 0.2559], ["Si", 0.75, 0.25, 0.2559], ["Si", 0.5, 0.5, 0.2559], ["Si", 0.75, 0.75, 0.2559], ["Si", 0.125, 0.375, 0.2133], ["Si", 0.375, 0.125, 0.2133], ["Si", 0.125, 0.875, 0.2133], ["Si", 0.375, 0.625, 0.2133], ["Si", 0.625, 0.375, 0.2133], ["Si", 0.875, 0.125, 0.2133], ["Si", 0.625, 0.875, 0.2133], ["Si", 0.875, 0.625, 0.2133], ["Si", 0.0, 0.25, 0.1706], ["Si", 0.25, 0.0, 0.1706], ["Si", 0.0, 0.75, 0.1706], ["Si", 0.25, 0.5, 0.1706], ["Si", 0.5, 0.25, 0.1706], ["Si", 0.75, 0.0, 0.1706], ["Si", 0.5, 0.75, 0.1706], ["Si", 0.75, 0.5, 0.1706], ["Si", 0.125, 0.125, 0.128], ["Si", 0.375, 0.375, 0.128], ["Si", 0.125, 0.625, 0.128], ["Si", 0.375, 0.875, 0.128], ["Si", 0.625, 0.125, 0.128], ["Si", 0.875, 0.375, 0.128], ["Si", 0.625, 0.625, 0.128], ["Si", 0.875, 0.875, 0.128], ["Si", 0.0044, 0.9955, 0.0848], ["Si", 0.2528, 0.2482, 0.0854], ["Si", 0.9944, 0.508, 0.0869], ["Si", 0.2465, 0.751, 0.0851], ["Si", 0.5, 0.998, 0.0865], ["Si", 0.7516, 0.2481, 0.0873], ["Si", 0.4984, 0.4976, 0.084], ["Si", 0.7522, 0.7487, 0.0841], ["Si", 0.1199, 0.3788, 0.0492], ["Si", 0.3758, 0.1182, 0.0427], ["Si", 0.1195, 0.8669, 0.0406], ["Si", 0.3654, 0.62, 0.0426], ["Si", 0.6269, 0.3666, 0.0438], ["Si", 0.8799, 0.1269, 0.0457], ["Si", 0.6232, 0.8733, 0.0437], ["Si", 0.8782, 0.6286, 0.0395], ["Si", 0.9919, 0.2694, 0.0046], ["Si", 0.2709, 0.9714, 0.0001], ["Si", 0.9971, 0.7079, 0.9786], ["Si", 0.2162, 0.5088, 0.0018], ["Si", 0.5276, 0.2161, 0.0013], ["Si", 0.7424, 0.0142, 0.0053], ["Si", 0.4787, 0.7607, 0.0033], ["Si", 0.7733, 0.4665, 0.0019], ["O", 0.2662, 0.921, 0.7296], ["O", 0.8829, 0.3661, 0.99], ["O", 0.3686, 0.7864, 0.5438], ["O", 0.6442, 0.1215, 0.985], ["O", 0.5112, 0.3306, 0.6103], ["O", 0.9741, 0.2188, 0.566], ["O", 0.9447, 0.4725, 0.8838], ["Ge", 0.5746, 0.2088, 0.5838], ["O", 0.892, 0.6735, 0.9435], ["Y", 0.5895, 0.4833, 0.6424], ["O", 0.2303, 0.5535, 0.8408], ["Y", 0.1392, 0.5378, 0.9063], ["Ge", 0.5712, 0.5221, 0.5372], ["O", 0.8662, 0.3883, 0.8027], ["O", 0.0593, 0.0307, 0.793], ["O", 0.8322, 0.0492, 0.4819], ["Ge", 0.0189, 0.1264, 0.6797], ["O", 0.9587, 0.5276, 0.4821], ["O", 0.7021, 0.0026, 0.8954], ["Y", 0.3003, 0.1056, 0.7265], ["O", 0.1421, 0.6221, 0.4387], ["Ge", 0.473, 0.1919, 0.8204], ["Y", 0.8365, 0.3716, 0.5436], ["O", 0.2303, 0.6359, 0.5957], ["O", 0.8201, 0.9443, 0.9709], ["O", 0.9416, 0.1985, 0.8633], ["Y", 0.8739, 0.8706, 0.9123], ["O", 0.6142, 0.8568, 0.6485], ["Ge", 0.8663, 0.6622, 0.7781], ["Y", 0.8318, 0.0504, 0.5872], ["O", 0.994, 0.6525, 0.6429], ["O", 0.6093, 0.2269, 0.7939], ["O", 0.1995, 0.7893, 0.7998], ["O", 0.388, 0.3558, 0.461], ["O", 0.1202, 0.2098, 0.7107], ["O", 0.9825, 0.9801, 0.5449], ["Ge", 0.8821, 0.3479, 0.8551], ["Y", 0.1944, 0.8697, 0.905], ["Ge", 0.8883, 0.5519, 0.6703], ["Y", 0.6889, 0.7475, 0.5932], ["Ge", 0.7974, 0.2916, 0.6773], ["O", 0.0732, 0.7406, 0.5137], ["O", 0.1185, 0.3009, 0.7999], ["O", 0.6486, 0.3309, 0.6946], ["O", 0.2009, 0.3544, 0.8886], ["Ge", 0.5901, 0.0067, 0.6646], ["O", 0.9732, 0.9954, 0.708], ["Ge", 0.1242, 0.663, 0.8219], ["Y", 0.3277, 0.2903, 0.535], ["O", 0.9241, 0.8083, 0.7507], ["Ge", 0.2204, 0.2907, 0.8393], ["O", 0.7005, 0.4981, 0.9601], ["O", 0.8811, 0.1723, 0.6521], ["O", 0.9029, 0.8553, 0.4344], ["O", 0.0145, 0.4834, 0.5629], ["O", 0.598, 0.5475, 0.7799], ["Y", 0.8585, 0.8589, 0.5087], ["Y", 0.5018, 0.7781, 0.485], ["Ge", 0.0469, 0.0889, 0.8444], ["O", 0.2409, 0.6684, 0.7144], ["O", 0.3764, 0.8663, 0.9921], ["O", 0.4703, 0.8476, 0.8932], ["O", 0.409, 0.5053, 0.5474], ["O", 0.106, 0.5979, 0.9789], ["O", 0.636, 0.1575, 0.4449], ["Y", 0.0188, 0.1376, 0.5005], ["O", 0.2458, 0.0221, 0.9526], ["Ge", 0.9375, 0.9698, 0.7623], ["O", 0.0237, 0.4544, 0.6818], ["O", 0.8729, 0.8741, 0.627], ["O", 0.5794, 0.9211, 0.8192], ["Y", 0.6169, 0.0142, 0.7624], ["O", 0.7202, 0.7635, 0.8823], ["Ge", 0.1192, 0.1718, 0.5875], ["O", 0.1015, 0.0821, 0.6337], ["O", 0.7354, 0.3459, 0.8806], ["Y", 0.2012, 0.8863, 0.5179], ["Y", 0.4159, 0.5301, 0.8152], ["Ge", 0.5579, 0.6712, 0.746], ["O", 0.7259, 0.2213, 0.5648], ["O", 0.7107, 0.7634, 0.4663], ["O", 0.6285, 0.0985, 0.6217], ["O", 0.4675, 0.1663, 0.547], ["O", 0.4202, 0.7173, 0.774], ["O", 0.4843, 0.1528, 0.8727], ["Y", 0.638, 0.1881, 0.9105], ["Y", 0.0262, 0.3975, 0.7486], ["O", 0.0822, 0.2241, 0.9684], ["Y", 0.7058, 0.3774, 0.7616], ["O", 0.4737, 0.0568, 0.698], ["O", 0.5009, 0.6449, 0.6105], ["O", 0.2914, 0.6898, 0.9172], ["O", 0.2056, 0.3068, 0.593], ["Ge", 0.616, 0.8863, 0.8692], ["O", 0.8729, 0.6928, 0.5552], ["O", 0.6486, 0.7976, 0.7396], ["O", 0.499, 0.5902, 0.702], ["O", 0.0595, 0.824, 0.9531], ["O", 0.5279, 0.6972, 0.9602], ["O", 0.1993, 0.1006, 0.5461], ["O", 0.1951, 0.2454, 0.4786], ["O", 0.8499, 0.2762, 0.4808], ["O", 0.3135, 0.4588, 0.6636], ["O", 0.5182, 0.5824, 0.8787], ["Ge", 0.9964, 0.6111, 0.5306], ["O", 0.3011, 0.7946, 0.4623], ["O", 0.4001, 0.0998, 0.7841], ["O", 0.377, 0.3268, 0.8273], ["O", 0.0301, 0.5926, 0.7848], ["O", 0.7149, 0.0177, 0.7005], ["O", 0.6857, 0.4866, 0.5741], ["O", 0.4718, 0.2476, 0.9553], ["O", 0.8507, 0.557, 0.7287], ["Ge", 0.375, 0.6551, 0.5763], ["O", 0.4806, 0.5859, 0.4625], ["Y", 0.7951, 0.8302, 0.689], ["Ge", 0.2788, 0.7803, 0.7515], ["Ge", 0.0086, 0.7902, 0.6075], ["Y", 0.1441, 0.4849, 0.6251], ["O", 0.6015, 0.4107, 0.4971], ["O", 0.0279, 0.9681, 0.8797], ["Ge", 0.4518, 0.6935, 0.9108], ["Y", 0.2606, 0.2317, 0.9386], ["O", 0.0704, 0.7161, 0.8708], ["O", 0.4921, 0.9744, 0.473], ["O", 0.7273, 0.91, 0.556], ["O", 0.8062, 0.0241, 0.7843], ["O", 0.0897, 0.9815, 0.4641], ["O", 0.2015, 0.1342, 0.8591], ["O", 0.3299, 0.4614, 0.7563], ["O", 0.7501, 0.6432, 0.6574], ["Ge", 0.3388, 0.5372, 0.7087], ["O", 0.8664, 0.2874, 0.7269], ["Y", 0.7514, 0.5643, 0.9013], ["O", 0.8137, 0.4193, 0.6431], ["O", 0.2612, 0.4326, 0.9615], ["O", 0.598, 0.6785, 0.5342]]}, "structure_after_r2scan": {"lattice_angstrom": [[10.88, 0.0, 0.0], [0.0, 10.88, 0.0], [0.0, 0.0, 31.885]], "sites_fractional": [["Si", 0.0141, 0.9481, 0.4185], ["Si", 0.2709, 0.2782, 0.4338], ["Si", 0.0194, 0.534, 0.431], ["Si", 0.2524, 0.7137, 0.4209], ["Si", 0.5386, 0.0389, 0.4295], ["Si", 0.7864, 0.1564, 0.4514], ["Si", 0.5147, 0.4425, 0.4525], ["Si", 0.7701, 0.7781, 0.4183], ["Si", 0.1283, 0.3824, 0.3891], ["Si", 0.377, 0.1322, 0.3897], ["Si", 0.1484, 0.8507, 0.3751], ["Si", 0.3999, 0.6029, 0.3794], ["Si", 0.566, 0.429, 0.3816], ["Si", 0.894, 0.1152, 0.3872], ["Si", 0.6285, 0.8935, 0.3806], ["Si", 0.873, 0.6205, 0.3836], ["Si", 0.0056, 0.253, 0.3443], ["Si", 0.2583, 0.0058, 0.3418], ["Si", 0.9965, 0.7434, 0.3388], ["Si", 0.2487, 0.4999, 0.3404], ["Si", 0.4958, 0.2547, 0.3433], ["Si", 0.7602, 0.009, 0.3402], ["Si", 0.5042, 0.7553, 0.3407], ["Si", 0.743, 0.4977, 0.3431], ["Si", 0.125, 0.125, 0.2986], ["Si", 0.375, 0.375, 0.2986], ["Si", 0.125, 0.625, 0.2986], ["Si", 0.375, 0.875, 0.2986], ["Si", 0.625, 0.125, 0.2986], ["Si", 0.875, 0.375, 0.2986], ["Si", 0.625, 0.625, 0.2986], ["Si", 0.875, 0.875, 0.2986], ["Si", 0.0, 0.0, 0.2559], ["Si", 0.25, 0.25, 0.2559], ["Si", 0.0, 0.5, 0.2559], ["Si", 0.25, 0.75, 0.2559], ["Si", 0.5, 0.0, 0.2559], ["Si", 0.75, 0.25, 0.2559], ["Si", 0.5, 0.5, 0.2559], ["Si", 0.75, 0.75, 0.2559], ["Si", 0.125, 0.375, 0.2133], ["Si", 0.375, 0.125, 0.2133], ["Si", 0.125, 0.875, 0.2133], ["Si", 0.375, 0.625, 0.2133], ["Si", 0.625, 0.375, 0.2133], ["Si", 0.875, 0.125, 0.2133], ["Si", 0.625, 0.875, 0.2133], ["Si", 0.875, 0.625, 0.2133], ["Si", 0.0, 0.25, 0.1706], ["Si", 0.25, 0.0, 0.1706], ["Si", 0.0, 0.75, 0.1706], ["Si", 0.25, 0.5, 0.1706], ["Si", 0.5, 0.25, 0.1706], ["Si", 0.75, 0.0, 0.1706], ["Si", 0.5, 0.75, 0.1706], ["Si", 0.75, 0.5, 0.1706], ["Si", 0.125, 0.125, 0.128], ["Si", 0.375, 0.375, 0.128], ["Si", 0.125, 0.625, 0.128], ["Si", 0.375, 0.875, 0.128], ["Si", 0.625, 0.125, 0.128], ["Si", 0.875, 0.375, 0.128], ["Si", 0.625, 0.625, 0.128], ["Si", 0.875, 0.875, 0.128], ["Si", 0.9991, 0.9995, 0.085], ["Si", 0.2532, 0.2469, 0.0851], ["Si", 0.9962, 0.5062, 0.0862], ["Si", 0.2492, 0.7452, 0.0848], ["Si", 0.5011, 0.9956, 0.0857], ["Si", 0.7511, 0.2479, 0.0866], ["Si", 0.4987, 0.4963, 0.0835], ["Si", 0.7524, 0.748, 0.0833], ["Si", 0.1192, 0.3738, 0.0482], ["Si", 0.3778, 0.1182, 0.0416], ["Si", 0.135, 0.8841, 0.0448], ["Si", 0.3646, 0.6149, 0.0407], ["Si", 0.6261, 0.3655, 0.0424], ["Si", 0.8773, 0.1267, 0.0438], ["Si", 0.6217, 0.8695, 0.0421], ["Si", 0.878, 0.6258, 0.0383], ["Si", 0.9911, 0.2673, 0.0028], ["Si", 0.2781, 0.9707, 0.998], ["Si", 0.9898, 0.6887, 0.9764], ["Si", 0.2157, 0.5009, 0.0005], ["Si", 0.5294, 0.2142, 0.9994], ["Si", 0.741, 0.0106, 0.0042], ["Si", 0.4772, 0.7559, 0.0018], ["Si", 0.7733, 0.4619, 0.0003], ["O", 0.2627, 0.9027, 0.7277], ["O", 0.8845, 0.365, 0.987], ["O", 0.3655, 0.7744, 0.5426], ["O", 0.6442, 0.1179, 0.983], ["O", 0.5112, 0.3232, 0.6056], ["O", 0.9717, 0.2098, 0.5635], ["O", 0.9458, 0.4543, 0.8809], ["Ge", 0.574, 0.1994, 0.5797], ["O", 0.8916, 0.6601, 0.9388], ["Y", 0.5846, 0.4717, 0.6416], ["O", 0.228, 0.537, 0.8384], ["Y", 0.1376, 0.5188, 0.9051], ["Ge", 0.5711, 0.5116, 0.5369], ["O", 0.8633, 0.3709, 0.801], ["O", 0.0572, 0.0116, 0.79], ["O", 0.8322, 0.0407, 0.4791], ["Ge", 0.009, 0.1136, 0.6774], ["O", 0.9602, 0.5212, 0.479], ["O", 0.6979, 0.9873, 0.8927], ["Y", 0.2927, 0.0895, 0.7233], ["O", 0.1398, 0.6225, 0.4357], ["Ge", 0.4708, 0.1739, 0.8181], ["Y", 0.8359, 0.3631, 0.5406], ["O", 0.2266, 0.6212, 0.5935], ["O", 0.817, 0.9426, 0.9686], ["O", 0.9408, 0.1797, 0.8589], ["Y", 0.8682, 0.8602, 0.9119], ["O", 0.6104, 0.8495, 0.6436], ["Ge", 0.8652, 0.6476, 0.7766], ["Y", 0.829, 0.0396, 0.5845], ["O", 0.9907, 0.6375, 0.6406], ["O", 0.6106, 0.2103, 0.7938], ["O", 0.1904, 0.7735, 0.7978], ["O", 0.3872, 0.3547, 0.4581], ["O", 0.1128, 0.1941, 0.7077], ["O", 0.9822, 0.9696, 0.5428], ["Ge", 0.8804, 0.3298, 0.8534], ["Y", 0.1908, 0.853, 0.9078], ["Ge", 0.8843, 0.5412, 0.6705], ["Y", 0.6915, 0.7346, 0.5905], ["Ge", 0.7875, 0.2783, 0.6766], ["O", 0.0734, 0.7307, 0.5126], ["O", 0.1234, 0.2889, 0.7956], ["O", 0.6388, 0.3174, 0.6936], ["O", 0.1998, 0.3359, 0.8863], ["Ge", 0.5735, 0.9985, 0.6594], ["O", 0.9605, 0.9814, 0.7047], ["Ge", 0.1205, 0.6473, 0.8217], ["Y", 0.3241, 0.2833, 0.5338], ["O", 0.9203, 0.7894, 0.7459], ["Ge", 0.218, 0.2728, 0.837], ["O", 0.6995, 0.4904, 0.9581], ["O", 0.872, 0.162, 0.65], ["O", 0.9032, 0.849, 0.4313], ["O", 0.0149, 0.4719, 0.56], ["O", 0.5961, 0.5348, 0.779], ["Y", 0.8597, 0.8484, 0.5064], ["Y", 0.5013, 0.7721, 0.4844], ["Ge", 0.0461, 0.0678, 0.8419], ["O", 0.2369, 0.6483, 0.7139], ["O", 0.3749, 0.8595, 0.9873], ["O", 0.4656, 0.8307, 0.8914], ["O", 0.407, 0.497, 0.544], ["O", 0.1026, 0.5837, 0.9765], ["O", 0.6388, 0.151, 0.4407], ["Y", 0.0187, 0.1302, 0.4985], ["O", 0.2424, 0.0164, 0.9507], ["Ge", 0.9371, 0.9486, 0.7595], ["O", 0.0197, 0.4431, 0.6814], ["O", 0.8699, 0.8616, 0.625], ["O", 0.5781, 0.8944, 0.8175], ["Y", 0.616, 0.996, 0.7632], ["O", 0.7185, 0.7485, 0.8811], ["Ge", 0.1149, 0.162, 0.5858], ["O", 0.0885, 0.0694, 0.6306], ["O", 0.7337, 0.3291, 0.8783], ["Y", 0.1986, 0.8779, 0.5172], ["Y", 0.4148, 0.5128, 0.8152], ["Ge", 0.553, 0.6583, 0.7459], ["O", 0.7249, 0.2105, 0.56], ["O", 0.7092, 0.7598, 0.4638], ["O", 0.6259, 0.0871, 0.6168], ["O", 0.4662, 0.1608, 0.5424], ["O", 0.4141, 0.7009, 0.7732], ["O", 0.4823, 0.1309, 0.8697], ["Y", 0.6334, 0.1726, 0.9084], ["Y", 0.0182, 0.3822, 0.7478], ["O", 0.0781, 0.2207, 0.9656], ["Y", 0.7, 0.3621, 0.7612], ["O", 0.4402, 0.0501, 0.6823], ["O", 0.4998, 0.6305, 0.6077], ["O", 0.2886, 0.6734, 0.916], ["O", 0.2019, 0.296, 0.5922], ["Ge", 0.6116, 0.8682, 0.8684], ["O", 0.8679, 0.679, 0.5509], ["O", 0.64, 0.7859, 0.737], ["O", 0.4966, 0.581, 0.7005], ["O", 0.0558, 0.8122, 0.957], ["O", 0.5272, 0.6886, 0.9593], ["O", 0.1966, 0.0928, 0.5444], ["O", 0.1956, 0.2387, 0.4762], ["O", 0.8523, 0.2684, 0.4777], ["O", 0.3132, 0.4471, 0.6619], ["O", 0.5142, 0.5676, 0.8779], ["Ge", 0.9951, 0.6011, 0.5286], ["O", 0.3003, 0.7917, 0.4607], ["O", 0.4097, 0.0834, 0.7783], ["O", 0.3752, 0.3077, 0.8251], ["O", 0.0264, 0.5779, 0.7839], ["O", 0.6902, 0.0123, 0.6982], ["O", 0.6873, 0.4763, 0.5729], ["O", 0.4724, 0.2408, 0.9529], ["O", 0.8452, 0.5405, 0.7284], ["Ge", 0.3716, 0.6426, 0.5746], ["O", 0.4807, 0.585, 0.4571], ["Y", 0.7813, 0.8264, 0.6865], ["Ge", 0.273, 0.7629, 0.7505], ["Ge", 0.0114, 0.7817, 0.6102], ["Y", 0.1412, 0.4726, 0.6249], ["O", 0.6014, 0.4092, 0.4943], ["O", 0.0269, 0.9481, 0.8776], ["Ge", 0.4491, 0.678, 0.9107], ["Y", 0.2611, 0.2257, 0.9395], ["O", 0.0707, 0.699, 0.8709], ["O", 0.4953, 0.9666, 0.4699], ["O", 0.7268, 0.8977, 0.5532], ["O", 0.8055, 0.0029, 0.7811], ["O", 0.0883, 0.9741, 0.4624], ["O", 0.2002, 0.1149, 0.8533], ["O", 0.3408, 0.4422, 0.7548], ["O", 0.749, 0.6353, 0.6567], ["Ge", 0.3393, 0.5209, 0.7081], ["O", 0.859, 0.2714, 0.7256], ["Y", 0.7515, 0.5499, 0.8991], ["O", 0.8067, 0.4094, 0.644], ["O", 0.2623, 0.425, 0.9598], ["O", 0.5984, 0.6671, 0.5318]]}, "definitions": "The barrier for holes is the channel's valence edge less the insulator's, and that for electrons is the insulator's conduction edge less the channel's. By our own rule, the glass's valence edge passes over one filled level for every 20 anions, which in oxides usually puts it 0.2 to 0.7 eV under the highest, and with nitrogen can put it further. Its conduction edge passes over up to as many empty levels that are spread over fewer than ten atoms.", "notes_on_the_results": {"why_null": "Most of this design's stacks have no gap, so charge can cross their interfaces and pin the line-up. The mean barriers are left null, as are those of each stack with no gap."}, "run_times": ["r²SCAN and HSE06 on the channel's crystal in our DFT code (8 atoms): 26 s on 16 vCPUs (Intel Xeon).", "melt, quench and vibrations of the glass with PET-MAD, 6 runs (110 atoms): 1,279 to 2,156 s each on 4 vCPUs (AMD EPYC, Intel Xeon).", "r²SCAN relaxation of the glass in our DFT code, 6 runs (110 atoms): 194 to 451 s each on 16 vCPUs (AMD EPYC, Intel Xeon).", "levels of the glass in our DFT code, once with HSE06 and twice with dielectric-dependent PBE0, 6 runs (110 atoms): 304 to 824 s each on 16 vCPUs (AMD EPYC, Intel Xeon).", "melt and quench of the insulator on the channel with PET-MAD, 10 runs (225 atoms): 1,049 to 1,300 s each on 16 vCPUs (AMD EPYC).", "r²SCAN relaxation of the stack in our DFT code, 10 runs (225 atoms): 110 to 532 s each on 16 vCPUs (AMD EPYC, Intel Xeon)."]}